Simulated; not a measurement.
{"formula": "Zr12ZnAl3", "space_group": "P4/mmm", "property": "electric field gradients and quadrupole couplings", "method": {"name": "r²SCAN", "program": "dft", "known_error": "In our tests on 74 crystals, 83 quadrupole couplings of various elements lay typically 10% from the measured ones, and within 25% four times in five, though small ones can be far off."}, "notes": ["The gradients are for atoms at rest. Vzz is the tensor's principal value of largest size. A coupling is the size of eQVzz/h, for the isotope's tabulated quadrupole moment Q (Stone, IAEA, INDC(NDS)-0833, 2021). A site's number counts its element's sites in the structure's order."], "caution": "Some of these results are doubtful; see the notes after them.", "values": {"sites": {"Zr1": {"Vzz_1e21_V_per_m2": 3.67, "asymmetry": 0.0, "isotope": "91Zr", "quadrupole_coupling_size_MHz": 15.6, "highest_NQR_line_MHz": 4.68}, "Zr2": {"Vzz_1e21_V_per_m2": 0.84, "asymmetry": 0.0, "isotope": "91Zr", "quadrupole_coupling_size_MHz": 3.6, "highest_NQR_line_MHz": 1.08}, "Zr3": {"Vzz_1e21_V_per_m2": 1.27, "asymmetry": 0.0, "isotope": "91Zr", "quadrupole_coupling_size_MHz": 5.39, "highest_NQR_line_MHz": 1.62}, "Zr4": {"Vzz_1e21_V_per_m2": 2.41, "asymmetry": 0.09, "isotope": "91Zr", "quadrupole_coupling_size_MHz": 10.3, "highest_NQR_line_MHz": 3.07}, "Zr5": {"Vzz_1e21_V_per_m2": 1.17, "asymmetry": 0.21, "isotope": "91Zr", "quadrupole_coupling_size_MHz": 5.0, "highest_NQR_line_MHz": 1.49}, "Zn": {"Vzz_1e21_V_per_m2": 0.48, "asymmetry": 0.0, "isotope": "67Zn", "quadrupole_coupling_size_MHz": 1.42, "highest_NQR_line_MHz": 0.426}, "Al1": {"Vzz_1e21_V_per_m2": -0.03}, "Al2": {"Vzz_1e21_V_per_m2": -0.05, "asymmetry": 0.0, "Vzz_axis": "along c", "isotope": "27Al", "quadrupole_coupling_size_MHz": 0.179, "highest_NQR_line_MHz": 0.054}}}, "structure": {"cell": {"a": 4.37, "c": 17.457}, "sites": [["Zr", "1a", 0, 0, 0], ["Zr", "1b", 0, 0, 0.5], ["Zr", "2g", 0, 0, 0.2489], ["Zr", "4i", 0, 0.5, 0.1243], ["Zr", "4i", 0, 0.5, 0.3747], ["Zn", "1c", 0.5, 0.5, 0], ["Al", "1d", 0.5, 0.5, 0.5], ["Al", "2h", 0.5, 0.5, 0.2483]], "relaxed_in": "r²SCAN", "starting_structure": "a calculated one from the Alexandria database"}, "ground_state": {"method": "r²SCAN", "program": "dft", "energy_above_hull_meV_per_atom": 6, "magnetic_order": "none"}, "notes_on_the_results": {"notes": ["By Löwdin's projections, Al1's p orbital along the axis of Vzz holds 0.86 electrons, and the two across it 0.86 each on average; Al2's p orbital along the axis of Vzz holds 0.88 electrons, and the two across it 0.87 each on average. These counts move charge from anions to cations, so they compare only between sites with like neighbours, and to about 0.03 electron. In our tests an imbalance of under 0.2 electron followed the gradient poorly.", "At Zr1, Zr2, Zr3, Zr4, Zr5 and Zn, a coarser mesh of k-points may change the gradient by up to a quarter, or by 0.04 × 10²¹ V/m² where it is small.", "At Al1 the asymmetry comes out as 0.00, with Vzz along c, and 27Al's coupling and highest NQR line as 0.11 and 0.033 MHz. Only Vzz is given as a value, and it shows only that the gradient is near zero, since in a metal so small a one may be mostly the k-mesh's noise."]}, "run_times": {"this_property": ["r²SCAN single point with electric field gradients (16 atoms, 576 k-points): 14 s on 16 vCPUs (AMD EPYC).", "r²SCAN single point with electric field gradients (16 atoms, 256 k-points): 21 s on 4 vCPUs (AMD EPYC).", "r²SCAN single point (16 atoms, 676 k-points): 23 s on 16 vCPUs (AMD EPYC).", "Together these used 11 vCPU-minutes."]}}